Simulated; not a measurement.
{"formula": "ZrNiSn", "space_group": "F-43m", "property": "relaxed structure and ground state", "method": {"name": "HSEsol", "program": "dft", "in_general": "The crystal is relaxed with density functional theory in a plane-wave PAW code, using HSEsol, a hybrid of PBEsol with a quarter of exact exchange at short range, with spin. DFT starts from a learned potential's guess (PET-MAD or PET-OMat) where that lies near the starting structure, and from the starting structure too where the guess goes far. A few collinear magnetic orders are tried wherever a moment survives, and the relaxation keeps the starting symmetry unless such an order lowers it. All this is at 0 K, for perfectly ordered crystals, without zero-point energy, spin–orbit coupling, a Hubbard U or long-range dispersion forces. Here r²SCAN relaxes each crystal first and searches its magnetic orders. HSEsol then relaxes it again on a coarser k-mesh, and its energy is corrected to the usual mesh by the change that r²SCAN shows between the two. In HSE06, where we tested it, that leaves an error of about 2 meV per atom in an insulator, and up to 20 in a metal. Where both functionals give a crystal no moments and a gap of over 0.15 eV, and r²SCAN shows that the coarser mesh displaces its structure, that is corrected in the same way.", "caveats": ["Elemental Ni's magnetic order and energy are in doubt, since its d orbitals have several states. In our tests in HSE06, a ferromagnet of lower symmetry lay 0.05 eV per atom below the cubic one that was compared.", "HSEsol keeps HSE06's screening length, which HSE06's authors chose partly by its agreement with 13 solids' measured band gaps, and this crystal may have been among them."]}, "notes": ["Elemental Ni's magnetic order and energy are in doubt, since its d orbitals have several states. In our tests in HSE06, a ferromagnet of lower symmetry lay 0.05 eV per atom below the cubic one that was compared."], "structure": {"cell": {"a": 6.044}, "sites": [["Zr", "4a", 0, 0, 0], ["Ni", "4c", 0.25, 0.25, 0.25], ["Sn", "4b", 0.5, 0.5, 0.5]], "relaxed_in": "HSEsol", "starting_structure": "a calculated one from the Materials Project", "before_relaxation": {"space_group": "F-43m", "cell": {"a": 6.115}, "sites": [["Zr", "4a", 0, 0, 0], ["Ni", "4c", 0.25, 0.25, 0.25], ["Sn", "4b", 0.5, 0.5, 0.5]]}}, "values": {"volume_Å3_per_atom": 18.4, "density_g_per_cm3": 8.08, "formation_energy_eV_per_atom": -0.846, "band_gap_eV": 0.61, "least_direct_gap_eV": 1.21, "magnetic_order": "none"}, "notes_on_the_results": {"notes": ["Relaxed ZrNiSn: space group F-43m, 3 atoms in the primitive cell, 18.40 Å³ per atom, 8.08 g/cm³", "Neighbours: Zr has 4 Ni at 2.62 Å and 6 Sn at 3.02 Å. Ni has 4 Zr at 2.62 Å and 4 Sn at 2.62 Å. Sn has 4 Ni at 2.62 Å and 6 Zr at 3.02 Å.", "Formation energy: −0.846 eV per atom, from ω-Zr (space group P6/mmm; HSEsol puts this form 12 meV per atom lower than hcp Zr), ferromagnetic fcc Ni (space group Fm-3m) and grey Sn (space group Fd-3m).", "Magnetism: no moments. No lower state with moments came from a search in r²SCAN, or from a start with high spins in HSEsol.", "r²SCAN had relaxed the crystal to 19.05 Å³ per atom.", "Band gap (HSEsol): 0.61 eV, indirect, from Γ to X. The least direct gap is 1.21 eV, at X. On this structure r²SCAN's gap is 0.64 eV, and its least direct gap is 1.15 eV."]}, "run_times": {"this_calculation": ["r²SCAN single point, 5 runs (3 atoms): from 3 s (5×5×5 k-mesh) to 11 s (6×6×6 k-mesh, spin-polarised) on 4 vCPUs, summing to 30 s.", "r²SCAN relaxation (3 atoms, 7×7×7 k-mesh, 4 steps): 12 s on 4 vCPUs (Intel Xeon).", "HSEsol single point, 3 runs (3 atoms, 5×5×5 k-mesh): from 7 s to 18 s (spin-polarised) on 16 vCPUs (AMD EPYC), summing to 34 s.", "HSEsol relaxation (3 atoms, 5×5×5 k-mesh, 5 steps): 47 s on 16 vCPUs (AMD EPYC).", "r²SCAN single point with band energies, 2 runs (3 atoms, 432 k-points): 5 s (bands at 6 k-points) and 7 s (bands at 83 k-points) on 4 vCPUs (AMD EPYC).", "HSEsol single point with band energies (3 atoms, 7×7×7 k-mesh, bands at 2 k-points): 34 s on 16 vCPUs (AMD EPYC).", "Together these used 34 vCPU-minutes."]}}